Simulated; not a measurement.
{"formula": "InGa7O12", "space_group": "P-1", "property": "core-level shift in X-ray photoemission", "of": {"line": "In 3d", "reference": "indium, in space group 139"}, "method": {"name": "r²SCAN without spin–orbit coupling, with a core electron taken out of one atom in a supercell of 80 atoms, and the valence electrons relaxed (ΔSCF). Our own script subtracts the reference crystal's result", "program": "VASP 6.6.1, with our DFT code and pydefect 0.10.1 for a charged supercell's images", "known_error": "In our tests on 16 lines of oxides with a gap, 11 shifts were 0.4 to 1.5 eV above the measured ones, by 1.1 on average, and the others, which were Ti's and those of the narrow-gap Bi₂O₂Se, were up to 0.8 below them."}, "notes": ["The hole leaves the supercell charged. The screening part includes a correction of +0.53 eV for its periodic images, with the electrons' permittivity of 3.7 to 3.9 that our DFT code gives in r²SCAN.", "Counted from the valence band's top, as the known error's measurements of such crystals are too, a shift tells as much of that top as of the atom's charge. Counted from the Fermi level, as most spectra are, the line would lie higher by up to that top's real distance from the conduction band. The top is r²SCAN's, whose error differs between kinds of state, so a small shift between two crystals with unlike tops may be the functional's.", "A positive shift is a higher binding energy than the reference's. The initial-state part is from the level's depth in the ground state, and the screening part is positive where the hole is screened less well than in the reference. Satellites, vibrations and surfaces are left out.", "The level's depth is from the crystal's own cell, and the screening part from two runs of the supercell with the same settings, with the hole and without. There the hole's atom is a species of its own, and the others may have softer PAW files.", "The reference was calculated at its measured structure.", "The remaining notes are on the crystal's structure and ground state.", "The gap in r²SCAN is typically 20 to 30% too narrow, by our tests."], "values": {"binding_energy_from_the_valence_band_top_eV": 442.48, "binding_energy_shift_eV": -1.42, "initial_state_part_eV": -3.27, "screening_part_eV": 1.86, "counted_from": "the valence band's top", "reference_counted_from": "the Fermi level"}, "structure": {"cell": {"a": 7.648, "b": 7.747, "c": 8.508, "alpha": 72.23, "beta": 75.52, "gamma": 67.08}, "sites": [["In", "2i", 0.0227, 0.2895, 0.2882], ["Ga", "2i", 0.0923, 0.0959, 0.7071], ["Ga", "2i", 0.1645, 0.6662, 0.0469], ["Ga", "2i", 0.2274, 0.4593, 0.4589], ["Ga", "2i", 0.2801, 0.0402, 0.0355], ["Ga", "2i", 0.3498, 0.8414, 0.4509], ["Ga", "2i", 0.4175, 0.4071, 0.7948], ["Ga", "2i", 0.4774, 0.2107, 0.2099], ["O", "2i", 0.0352, 0.3173, 0.536], ["O", "2i", 0.0561, 0.2724, 0.0384], ["O", "2i", 0.1259, 0.8711, 0.1334], ["O", "2i", 0.1369, 0.8988, 0.6093], ["O", "2i", 0.2163, 0.4606, 0.6877], ["O", "2i", 0.2259, 0.4456, 0.2201], ["O", "2i", 0.3023, 0.0197, 0.8104], ["O", "2i", 0.3021, 0.0537, 0.2687], ["O", "2i", 0.3708, 0.6182, 0.8786], ["O", "2i", 0.3724, 0.6361, 0.3702], ["O", "2i", 0.4452, 0.2248, 0.4411], ["O", "2i", 0.4649, 0.1912, 0.973]], "relaxed_in": "r²SCAN", "starting_structure": "an ordered model of a disordered alloy, made by putting other elements into a structure from the Materials Project or the Crystallography Open Database and relaxing it with the learned potential PET-OMat"}, "ground_state": {"method": "r²SCAN", "program": "our DFT code", "energy_above_hull_meV_per_atom": 7, "magnetic_order": "none"}, "run_times": {"this_property": ["Our DFT code, r²SCAN DFPT permittivity and Born charges with their ground state (40 atoms, 48 k-points, further k-points of its own for the field's response): 3.6 min on 16 vCPUs (AMD EPYC).", "pydefect, image-charge correction: 3 s on 4 vCPUs (AMD EPYC).", "Its runs, timed or not, include those on its reference."]}}